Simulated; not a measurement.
{"formula": "TaAuZn2", "space_group": "P4mm", "property": "electric field gradients and quadrupole couplings", "method": {"name": "r²SCAN", "program": "dft", "known_error": "These runs use's own PAW data, which differ from the ground state's."}, "notes": ["The gradients are for atoms at rest. Vzz is the tensor's principal value of largest size. A coupling is the size of eQVzz/h, for the isotope's tabulated quadrupole moment Q (Stone, IAEA, INDC(NDS)-0833, 2021). A site's number counts its element's sites in the structure's order.", "Spin–orbit coupling is left out, which can move the gradients at and beside Ta and Au. In our tests it moved some heavy elements' by next to nothing, and Bi's in Bi₂Se₃ by over half."], "caution": "Some of these results are doubtful; see the notes after them.", "values": {"sites": {"Ta": {"Vzz_1e21_V_per_m2": 15.8, "asymmetry": 0.0, "isotope": "181Ta", "quadrupole_coupling_size_MHz": 1211, "highest_NQR_line_MHz": 259}, "Au": {"Vzz_1e21_V_per_m2": -6.08, "asymmetry": 0.0, "Vzz_axis": "along c", "isotope": "197Au", "quadrupole_coupling_size_MHz": 80.4, "highest_NQR_line_MHz": 40.2}, "Zn1": {"Vzz_1e21_V_per_m2": -0.66, "asymmetry": 0.0, "isotope": "67Zn", "quadrupole_coupling_size_MHz": 1.94, "highest_NQR_line_MHz": 0.581}, "Zn2": {"Vzz_1e21_V_per_m2": -0.07, "asymmetry": 0.0, "isotope": "67Zn", "quadrupole_coupling_size_MHz": 0.194, "highest_NQR_line_MHz": 0.058}}}, "structure": {"cell": {"a": 2.911, "c": 7.361}, "sites": [["Ta", "1a", 0, 0, 0], ["Au", "1b", 0.5, 0.5, 0.2787], ["Zn", "1a", 0, 0, 0.5249], ["Zn", "1b", 0.5, 0.5, 0.7482]], "relaxed_in": "r²SCAN", "starting_structure": "a calculated one from the Alexandria database"}, "ground_state": {"method": "r²SCAN", "program": "dft", "energy_above_hull_meV_per_atom": 86, "magnetic_order": "none"}, "notes_on_the_results": {"notes": ["By Löwdin's projections in the DFT code, Au's d orbitals hold 9.65 electrons, and dxy + dx²−y² − (dxz + dyz)/2 − dz² is +0.03, with z along the axis of Vzz. These counts move charge from anions to cations, so they compare only between sites with like neighbours, and to about 0.03 electron. A positive imbalance makes Vzz more positive, but uneven p orbitals, which aren't counted, often outweigh it.", "The gradient at Au is less sure than the known error says. Those of linear gold(I) were 11 to 38% too small, and those of square-planar gold(III) up to 1.9 mm/s off, most of all where the measured one is near zero.", "At Ta, Zn1 and Zn2, a coarser mesh of k-points may change the gradient by up to a quarter, or by 0.04 × 10²¹ V/m² where it is small."]}, "run_times": {"this_property": ["r²SCAN single point with electric field gradients (4 atoms, 15,884 k-points): 2.0 min on 4 vCPUs (Intel Xeon).", "r²SCAN single point with electric field gradients on a coarser k-mesh as a check (4 atoms, 6,272 k-points): 33 s on 4 vCPUs (Intel Xeon).", "r²SCAN single point (4 atoms, 3,380 k-points): 26 s on 4 vCPUs (Intel Xeon).", "Together these used 12 vCPU-minutes."]}}